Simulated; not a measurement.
{"formula": "BeSiAsP", "space_group": "Cc", "property": "point defect", "of": {"defect": "P vacancy"}, "method": {"name": "r²SCAN supercell at one k-point, searched from several starting structures in PBEsol, corrected for its size, and set against HSE06's band edges", "program": "VASP 6.6.1, with our DFT code for the band edges and the permittivity, and pydefect 0.10.1 for the correction", "known_error": "Seven anion vacancies' levels were 0.6 eV from measured ones on average; formation energies were 0.5 eV off for Schottky and Frenkel pairs, nearly all in halides, and a like calculation of neutral oxygen vacancies was 0.8 eV off."}, "notes": ["Charges from +3 to −1 were calculated, in a supercell of 48 atoms whose images lie 9.8 Å apart. There, at one mean-value k-point, away from Γ, VASP relaxed twelve defect structures with PBEsol, and then, with r²SCAN, the best at each charge that the defect held. A relaxation stops, often at its first step in the second functional, once it is predicted to gain under 4 meV more in the first or 8 meV in the second, and that gain is counted. One that runs out of steps may have up to 50 meV left. The size correction (after Kumagai and Oba) uses a static permittivity of 10.1 to 10.5 by axis.", "The remaining notes are on the crystal's structure and ground state.", "The gap in r²SCAN is typically 20 to 30% too narrow, by our tests."], "structure": {"cell": {"a": 7.39, "b": 7.39, "c": 6.372, "beta": 125.22}, "sites": [["Be", "4a", 0, 0.133, 0], ["Si", "4a", 0.0134, 0.3807, 0.4999], ["As", "4a", 0.1241, 0.1164, 0.7501], ["P", "4a", 0.1392, 0.3685, 0.2499]], "relaxed_in": "r²SCAN", "starting_structure": "a calculated one from the Open Quantum Materials Database"}, "values": {"host_band_gap_eV": 1.71, "stable_charges": [1, 0, -1], "transition_levels": [{"charges": "+1/0", "above_valence_band_eV": 0.84, "below_conduction_band_eV": 0.87}, {"charges": "0/-1", "above_valence_band_eV": 1.44, "below_conduction_band_eV": 0.27}], "formation_energy_with_fermi_level_at_valence_band_top_eV": {"+1": 1.87, "0": 2.71, "-1": 4.15}, "formation_energy_with_fermi_level_in_mid_gap_eV": 2.71, "growth_for_these_energies": {"favours_the_defect": "most", "chemical_potentials_from_elements_at_0_K_eV": {"P": -0.91}, "in_equilibrium_with": ["elemental Be", "elemental Si", "solid BeSiAs₂ from the Materials Project"]}, "opposite_growth": {"chemical_potentials_from_elements_at_0_K_eV": {"P": -0.31}, "in_equilibrium_with": ["elemental As", "solid BeSiP₂ from the Materials Project"], "adds_to_formation_energy_eV": 0.59}, "unpaired_electrons": {"+1": 0, "0": 1, "-1": 0}, "capture_of_a_carrier": {"charge_before": 1, "captures": "electron", "zero_phonon_line_eV": 0.87, "relaxation_energy_eV": 0.24, "mean_phonon_energy_meV": 37, "huang_rhys_factor": 6.6, "classical_barrier_to_nonradiative_capture_eV": 0.41, "emission_peak_if_radiative_eV": 0.63, "emission_width_at_300_K_eV": 0.29}}, "ground_state": {"method": "r²SCAN", "program": "our DFT code", "energy_above_hull_meV_per_atom": 4, "magnetic_order": "none"}, "notes_on_the_results": {"notes": ["Aligned by the mean electrostatic potential, HSE06's valence-band top lies 0.28 eV below r²SCAN's, and its conduction-band bottom 0.08 eV above r²SCAN's, whose gap is 1.35 eV with the supercell's settings. Unless it is said below, a deep level stays put while those edges move, so its depth changes by that edge's shift.", "At a charge of +1, its 2 nearest Be (at first 2.18 Å away) move about 0.4 Å outwards, and its 2 nearest Si (at first 2.26 Å away) move about 0.2 Å inwards. At a charge of 0, with one unpaired electron and 54% of the atoms' spin on two Si, its 2 nearest Be (at first 2.18 Å away) move about 0.3 Å outwards, and its 2 nearest Si (at first 2.26 Å away) move about 0.2 Å inwards. At a charge of −1, its 2 nearest Be (at first 2.18 Å away) move about 0.05 Å outwards, and its 2 nearest Si (at first 2.26 Å away) move about 0.3 Å inwards.", "These energies put the crystal 4 meV per atom above its competing phases of other formulas, which is within the functional's error, so it is taken as level with them, which narrows the chemical potentials' range or fixes them.", "At a charge of +1 the defect can capture an electron from the conduction-band bottom, which frees 0.87 eV. The atoms then move, by 2.1 amu^½ Å in mass-weighted distance, and give 0.24 eV to phonons, so the emission peaks at 0.63 eV. Of that relaxation, 0.02 eV is the correction for the cell's size, mostly for the ions' polarisation beyond it. The motion and its forces are only those within the cell. By the forces that set off that motion, the phonons' mean energy is 37 meV, and so the Huang–Rhys factor is 6.6. That makes the band 0.22 eV wide at half its height in the cold, and 0.29 eV at 300 K. The two states' parabolas cross 0.41 eV up, which is the classical barrier to capture without light. Any error in HSE06's gap passes into these energies. Stiff modes rule the phonons' mean energy, so the Huang–Rhys factor is a lower bound. In our tests in GaN, this method's emission peaks were 0.15 to 0.9 eV too low."]}, "run_times": {"this_property": ["Our DFT code, r²SCAN single point (8 atoms, 75 k-points): 9 s on 4 vCPUs (AMD EPYC).", "Our DFT code, HSE06 single point with band energies, 2 runs (8 atoms, 5×5×5 k-mesh): 47 s (bands at 1 k-point) and 58 s (bands at 2 k-points) on 16 vCPUs (AMD EPYC).", "Our DFT code, r²SCAN single point with band energies (8 atoms, 128 k-points, bands at 4 k-points): 12 s on 4 vCPUs (AMD EPYC).", "Our DFT code, r²SCAN DFPT Γ-point phonons, permittivity and Born charges with their ground state (8 atoms, 147 k-points, 686-point k-mesh for the density and further k-points of its own for the field's response): 75 s on 16 vCPUs (AMD EPYC).", "pydefect, finite-size charge corrections, 12 runs: 2 to 3 s each on 4 vCPUs (Intel Xeon), summing to 26 s.", "Its runs, timed or not, include those on the perfect crystal, and any on an element, but not those behind its hull of competing phases."]}}